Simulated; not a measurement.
{"material": "V₃Si on InGaP₂(110)", "family": "semiconductors under one contact", "design": {"semiconductor": "InGaP2", "face": "(110)", "contact": "V3Si"}, "name": "V₃Si on InGaP₂(110)", "semiconductor": "InGaP2", "semiconductor_face": "(110)", "contact": "V3Si", "contact_structure": "A15", "contact_space_group": "Pm-3n", "spin": "none, so any magnetic order is left out", "terminating_element": null, "segregated_element": null, "method": "Periodic cells of alternating semiconductor and contact, each with two interfaces and its own orientation of the contact, which takes the strain. The learned potential PET-MAD chose each cell's endings and arrangement. Our DFT code then relaxed all but the semiconductor's middle in r²SCAN (PAW, 480 eV). A barrier joins r²SCAN's Fermi level to the bulk's HSE06 band edges through the electrostatic potential in that middle, with spin–orbit coupling in the valence edge. It and the interface energy are means of the cell's two interfaces. The interface energy is against the bulk semiconductor and the strained contact, whose strain energy is the learned potential's, at the chemical potentials given, which are in the middle of any range that is left free, and against the pure element for any added atoms. That with no reservoir has each cell at the potentials that favour it least, of those that the two crystals allow with the difference between the two mixed elements held as given. A relaxation has settled once its forces are under 0.12 eV/Å and the next step promises under 0.03 eV, or once they are under 0.35 eV/Å and two steps have gained under 0.03 eV.", "check_against_measurements": {"summary": "The calculated electron barriers were compared with 84 published values, for cleanly laid metals and a few silicides on 16 semiconductors, and their difference between two semiconductors under one contact was 0.42 eV off (root mean square), or 0.38 eV without two partly finished cases. Diamond, SiC, GaN and ZnO were then set aside, as their barriers had been 0.6 to 1.2 eV off in separate checks of changing the contact, and on the other eleven it was 0.30 eV off, against 0.58 eV for predicting none, with barriers that were 0.16 eV too low on average, and nearly 0.4 eV on ZnS, ZnTe and CdTe. The difference between two contacts on one III–V crystal was worse than predicting none, and so was that between two nitrides or other such compounds on Si or Ge. On Ge, counting a later comparison, six of the seven contacts that were calculated under 0.35 eV measure 0.49 to 0.60. The ordered alloys, InAs, GaSb, AlSb, AlP, BP, BAs, BeTe, CdSe, the polar faces of CdS, compound contacts on any of these but Si and Ge, hole barriers, interface energies and the effect of changing the face are unchecked.", "properties": {"electron barrier": {"bar": "missed, with an error in a change of 0.42 eV, against a bar of 0.40 and 1.50 for predicting no change, once two partly finished cases are counted", "least_change_taken_as_resolved": "0.45 eV"}}, "failed": {"a barrier's change between two contacts on one III–V crystal": "an error in a change of 0.22 eV, against a bar of 0.40 and 0.17 for predicting no change", "a barrier's change between two nitrides or other such compounds on Si or Ge": "an error in a change of 0.36 eV, against a bar of 0.40 and 0.26 for predicting no change"}}, "notes": ["with one cell, the barrier is that of the arrangement found, and another search could give a different one", "every interface is clean and at 0 K; the search lets the outer 3 to 4 Å of each crystal mix, which for a reactive metal can take up most or all of the contact, as that may be only 11 Å thick", "the search is short and can miss the lowest arrangement, and the barriers have no image lowering or band bending", "the k-mesh is shifted to leave out the zone's centre, so states at a band's very edge aren't sampled; a negative barrier means that the Fermi level lies in the band, and its size is rough", "VASP supplied the band edges' small steps from the k-mesh to the true extrema, and the spin–orbit shift", "the two mixed elements' chemical potentials differ as the energies of formation of InP and GaP do, or as nearly as the contact allows", "InGaP₂ is an ordered crystal, which stands for the alloy with equal parts"], "caution": "Some of these results are doubtful; see the notes after them.", "electron_barrier_eV": 0.88, "hole_barrier_eV": 0.86, "hse06_band_gap_eV": 1.73, "interface_energy_J_per_m2": 0.44, "interface_energy_with_no_reservoir_J_per_m2": 1.12, "values_are": "means over the cells", "cells_without_a_result": 0, "barrier_standard_error_eV": 0.14, "barrier_standard_error_is": "from the 0.14 eV by which such a contact's cells usually scatter", "chemical_potentials_against_the_elements_eV": {"In": -0.35, "Ga": -0.64, "P": -0.35, "V": -0.34, "Si": -1.01}, "cells": [{"contact_face": "(110)", "contact_strains_percent": [-0.3, -1.2], "area_angstrom2": 91.5, "formula": "Ga27In24P56Si18V72", "electron_barrier_eV": 0.88, "hole_barrier_eV": 0.86, "interface_energy_J_per_m2": 0.44, "rough_electron_barriers_at_the_semiconductors_upper_and_lower_faces_from_the_field_in_its_middle_eV": [0.96, 0.79], "depth_of_the_deepest_atom_whose_bonding_differs_from_the_bulks_angstrom": 3.8, "k_mesh": [4, 2, 1], "largest_force_eV_per_angstrom": 0.097, "relaxation_settled": true, "thickest_mixed_layer_angstrom": 0.5, "contact_atoms": 90, "contact_atoms_over_3.6_angstrom_from_the_semiconductors": 53, "structure_from_the_learned_potential": {"lattice_angstrom": [[8.004, 0.0, 0.0], [0.0, 11.427, 0.0], [-3.563, 1.697, 38.356]], "species": ["Si", "Si", "Si", "Si", "Si", "Si", "V", "V", "V", "V", "V", "V", "V", "V", "V", "V", "V", "V", "V", "V", "V", "V", "P", "V", "P", "P", "V", "P", "P", "P", "Ga", "P", "Ga", "P", "Ga", "Ga", "In", "In", "P", "In", "In", "P", "P", "P", "Ga", "P", "Ga", "P", "Ga", "P", "Ga", "P", "P", "In", "P", "In", "P", "In", "P", "In", "Ga", "P", "Ga", "P", "Ga", "P", "Ga", "P", "P", "In", "P", "In", "P", "In", "P", "In", "Ga", "P", "Ga", "P", "Ga", "P", "Ga", "P", "P", "In", "P", "In", "P", "In", "P", "In", "Ga", "P", "Ga", "P", "Ga", "P", "Ga", "P", "P", "P", "P", "P", "In", "In", "In", "In", "Ga", "Ga", "Ga", "Ga", "P", "P", "P", "P", "In", "P", "In", "P", "P", "In", "In", "Ga", "P", "Ga", "Ga", "P", "P", "P", "P", "V", "V", "V", "V", "V", "V", "V", "V", "V", "V", "V", "V", "V", "V", "V", "V", "V", "V", "Si", "Si", "Si", "Si", "Si", "Si", "V", "V", "V", "V", "V", "V", "V", "V", "V", "V", "V", "V", "V", "V", "V", "V", "V", "V", "Si", "Si", "Si", "Si", "Si", "Si", "V", "V", "V", "V", "V", "V", "V", "V", "V", "V", "V", "V", "V", "V", "V", "V", "V", "V"], "cartesian_positions_angstrom": [[2.86, 9.281, -14.536], [0.193, 1.718, -14.484], [1.555, 5.486, -14.498], [6.896, 9.346, -14.437], [4.208, 1.695, -14.423], [5.526, 5.51, -14.418], [7.507, 6.904, -13.733], [2.151, 3.097, -13.69], [7.606, 4.151, -13.68], [4.97, 7.91, -13.618], [2.214, 0.364, -13.618], [4.77, 10.624, -13.473], [2.15, 7.37, -12.984], [7.58, 11.275, -12.896], [6.22, 1.716, -12.883], [4.877, 3.641, -12.789], [0.959, 9.412, -12.791], [3.553, 5.566, -12.736], [0.825, 2.106, -11.89], [6.482, 8.977, -11.878], [3.654, 1.306, -11.863], [0.992, 5.152, -11.862], [2.898, 10.449, -11.83], [6.188, 5.982, -11.797], [0.207, 7.464, -11.604], [2.813, 3.558, -11.509], [3.854, 8.359, -11.515], [6.961, 3.544, -11.496], [5.701, 11.303, -11.403], [2.333, 6.743, -10.58], [0.428, 10.954, -10.468], [5.595, 7.648, -10.122], [4.33, 5.354, -10.147], [2.04, 1.237, -10.002], [7.404, 5.251, -9.74], [4.486, 0.595, -9.431], [2.059, 8.475, -8.238], [5.754, 2.588, -8.164], [0.095, 10.146, -8.134], [1.946, 2.858, -8.03], [6.076, 8.702, -7.896], [3.965, 4.42, -7.997], [4.029, 10.184, -7.991], [7.796, 4.178, -7.784], [8.004, 0.0, -6.003], [6.003, 7.021, -6.003], [8.004, 5.714, -6.003], [6.003, 1.308, -6.003], [4.002, 0.0, -6.003], [2.001, 7.021, -6.003], [4.002, 5.714, -6.003], [2.001, 1.308, -6.003], [8.004, 10.119, -4.002], [6.003, 8.57, -4.002], [8.004, 4.406, -4.002], [6.003, 2.857, -4.002], [4.002, 10.119, -4.002], [2.001, 8.57, -4.002], [4.002, 4.406, -4.002], [2.001, 2.857, -4.002], [8.004, 0.0, -2.001], [6.003, 7.021, -2.001], [8.004, 5.714, -2.001], [6.003, 1.308, -2.001], [4.002, 0.0, -2.001], [2.001, 7.021, -2.001], [4.002, 5.714, -2.001], [2.001, 1.308, -2.001], [8.004, 10.119, 0.0], [6.003, 8.57, 0.0], [8.004, 4.406, 0.0], [6.003, 2.857, 0.0], [4.002, 10.119, 0.0], [2.001, 8.57, 0.0], [4.002, 4.406, 0.0], [2.001, 2.857, 0.0], [8.004, 0.0, 2.001], [6.003, 7.021, 2.001], [8.004, 5.714, 2.001], [6.003, 1.308, 2.001], [4.002, 0.0, 2.001], [2.001, 7.021, 2.001], [4.002, 5.714, 2.001], [2.001, 1.308, 2.001], [8.004, 10.119, 4.002], [6.003, 8.57, 4.002], [8.004, 4.406, 4.002], [6.003, 2.857, 4.002], [4.002, 10.119, 4.002], [2.001, 8.57, 4.002], [4.002, 4.406, 4.002], [2.001, 2.857, 4.002], [8.004, 0.0, 6.003], [6.003, 7.021, 6.003], [8.004, 5.714, 6.003], [6.003, 1.308, 6.003], [4.002, 0.0, 6.003], [2.001, 7.021, 6.003], [4.002, 5.714, 6.003], [2.001, 1.308, 6.003], [3.987, 4.399, 7.929], [0.019, 4.344, 7.957], [4.01, 10.1, 8.013], [7.985, 10.181, 8.061], [5.972, 2.875, 7.977], [1.976, 8.595, 8.023], [2.022, 2.809, 8.023], [6.021, 8.533, 8.06], [3.95, 11.474, 9.951], [3.918, 5.481, 10.024], [0.032, 5.575, 9.972], [7.935, 11.658, 9.982], [2.008, 6.941, 9.96], [5.998, 6.846, 9.997], [5.881, 1.427, 10.042], [2.026, 1.444, 10.172], [2.785, 3.511, 11.755], [0.042, 4.181, 11.989], [6.927, 8.12, 11.996], [7.662, 10.564, 12.024], [3.738, 10.197, 12.082], [5.725, 3.016, 12.083], [2.457, 7.818, 12.323], [1.702, 10.867, 13.026], [4.983, 6.555, 13.418], [7.33, 5.385, 13.882], [4.761, 9.172, 13.976], [2.007, 1.587, 14.199], [5.942, 1.424, 14.23], [3.179, 5.233, 14.283], [0.628, 9.033, 14.46], [1.258, 3.797, 14.518], [4.047, 2.984, 14.537], [6.892, 10.674, 14.557], [3.853, 11.493, 14.578], [1.459, 6.845, 14.714], [6.634, 7.672, 14.747], [5.275, 5.266, 15.578], [7.984, 1.518, 15.592], [3.939, 7.207, 15.615], [6.616, 3.374, 15.636], [1.328, 11.033, 15.662], [2.666, 9.114, 15.712], [-0.005, 5.791, 16.333], [5.367, 9.64, 16.363], [2.705, 2.01, 16.409], [5.242, 0.982, 16.421], [2.56, 4.773, 16.461], [7.911, 8.61, 16.583], [5.944, 7.187, 17.216], [0.624, 3.388, 17.211], [7.308, 11.046, 17.229], [3.32, 11.034, 17.232], [4.636, 3.398, 17.225], [1.962, 7.192, 17.265], [1.309, 1.037, 18.078], [3.985, 8.652, 18.048], [6.644, 4.825, 18.042], [1.331, 9.61, 18.105], [3.964, 5.761, 18.075], [6.636, 1.976, 18.067], [6.636, 9.115, 18.896], [1.29, 5.284, 18.893], [3.971, 1.499, 18.9], [7.956, 7.197, 18.921], [2.63, 3.393, 18.904], [5.31, 11.02, 18.893], [7.977, 11.502, 19.742], [2.629, 7.674, 19.745], [5.3, 3.87, 19.729], [2.632, 10.55, 19.742], [5.294, 6.724, 19.723], [7.974, 2.922, 19.733], [4.624, 9.105, 20.544], [7.3, 5.293, 20.56], [1.967, 1.497, 20.586], [0.631, 9.112, 20.579], [3.291, 5.293, 20.569], [5.97, 1.5, 20.571], [6.622, 10.536, 21.363], [1.293, 6.73, 21.405], [3.958, 2.918, 21.401], [6.634, 7.679, 21.38], [1.298, 3.863, 21.418], [3.97, 11.493, 21.404], [3.959, 7.209, 22.213], [6.656, 3.395, 22.23], [1.315, 11.017, 22.244], [5.303, 5.302, 22.213], [7.971, 1.492, 22.261], [2.631, 9.123, 22.246], [5.293, 9.58, 23.011], [7.998, 5.779, 23.064], [2.604, 1.949, 23.108], [7.99, 8.615, 23.059], [2.631, 4.841, 23.078], [5.313, 1.036, 23.068]]}, "structure_relaxed_in_r2scan": {"lattice_angstrom": [[8.004, 0.0, 0.0], [0.0, 11.427, 0.0], [-3.536, 1.629, 38.332]], "species": ["Si", "Si", "Si", "Si", "Si", "Si", "V", "V", "V", "V", "V", "V", "V", "V", "V", "V", "V", "V", "V", "V", "V", "V", "P", "V", "P", "P", "V", "P", "P", "P", "Ga", "P", "Ga", "P", "Ga", "Ga", "In", "In", "P", "In", "In", "P", "P", "P", "Ga", "P", "Ga", "P", "Ga", "P", "Ga", "P", "P", "In", "P", "In", "P", "In", "P", "In", "Ga", "P", "Ga", "P", "Ga", "P", "Ga", "P", "P", "In", "P", "In", "P", "In", "P", "In", "Ga", "P", "Ga", "P", "Ga", "P", "Ga", "P", "P", "In", "P", "In", "P", "In", "P", "In", "Ga", "P", "Ga", "P", "Ga", "P", "Ga", "P", "P", "P", "P", "P", "In", "In", "In", "In", "Ga", "Ga", "Ga", "Ga", "P", "P", "P", "P", "In", "P", "In", "P", "P", "In", "In", "Ga", "P", "Ga", "Ga", "P", "P", "P", "P", "V", "V", "V", "V", "V", "V", "V", "V", "V", "V", "V", "V", "V", "V", "V", "V", "V", "V", "Si", "Si", "Si", "Si", "Si", "Si", "V", "V", "V", "V", "V", "V", "V", "V", "V", "V", "V", "V", "V", "V", "V", "V", "V", "V", "Si", "Si", "Si", "Si", "Si", "Si", "V", "V", "V", "V", "V", "V", "V", "V", "V", "V", "V", "V", "V", "V", "V", "V", "V", "V"], "cartesian_positions_angstrom": [[2.834, 9.328, -14.578], [0.148, 1.76, -14.497], [1.524, 5.542, -14.488], [6.858, 9.367, -14.438], [4.17, 1.711, -14.43], [5.504, 5.529, -14.443], [7.492, 6.93, -13.685], [2.114, 3.134, -13.69], [7.569, 4.191, -13.655], [4.95, 7.909, -13.567], [2.16, 0.412, -13.619], [4.755, 10.637, -13.487], [2.162, 7.459, -12.94], [7.554, 11.31, -12.863], [6.183, 1.732, -12.862], [4.824, 3.662, -12.804], [0.877, 9.415, -12.839], [3.504, 5.584, -12.747], [0.791, 2.12, -11.856], [6.456, 8.977, -11.849], [3.619, 1.322, -11.861], [0.967, 5.122, -11.876], [2.852, 10.408, -11.933], [6.137, 5.987, -11.84], [0.22, 7.478, -11.568], [2.784, 3.558, -11.495], [3.894, 8.392, -11.432], [6.927, 3.577, -11.469], [5.654, 11.276, -11.402], [2.297, 6.716, -10.564], [0.362, 10.953, -10.411], [5.675, 7.615, -10.068], [4.291, 5.341, -10.151], [2.065, 1.125, -9.974], [7.326, 5.381, -9.72], [4.495, 0.569, -9.427], [2.072, 8.48, -8.215], [5.771, 2.566, -8.189], [0.103, 10.144, -8.106], [1.926, 2.841, -8.078], [6.086, 8.718, -7.847], [3.965, 4.393, -8.008], [4.033, 10.169, -7.977], [7.796, 4.211, -7.825], [8.004, 0.0, -6.003], [6.003, 7.021, -6.003], [8.004, 5.714, -6.003], [6.003, 1.308, -6.003], [4.002, 0.0, -6.003], [2.001, 7.021, -6.003], [4.002, 5.714, -6.003], [2.001, 1.308, -6.003], [8.004, 10.119, -4.002], [6.003, 8.57, -4.002], [8.004, 4.406, -4.002], [6.003, 2.857, -4.002], [4.002, 10.119, -4.002], [2.001, 8.57, -4.002], [4.002, 4.406, -4.002], [2.001, 2.857, -4.002], [8.004, 0.0, -2.001], [6.003, 7.021, -2.001], [8.004, 5.714, -2.001], [6.003, 1.308, -2.001], [4.002, 0.0, -2.001], [2.001, 7.021, -2.001], [4.002, 5.714, -2.001], [2.001, 1.308, -2.001], [8.004, 10.119, 0.0], [6.003, 8.57, 0.0], [8.004, 4.406, 0.0], [6.003, 2.857, 0.0], [4.002, 10.119, 0.0], [2.001, 8.57, 0.0], [4.002, 4.406, 0.0], [2.001, 2.857, 0.0], [8.004, 0.0, 2.001], [6.003, 7.021, 2.001], [8.004, 5.714, 2.001], [6.003, 1.308, 2.001], [4.002, 0.0, 2.001], [2.001, 7.021, 2.001], [4.002, 5.714, 2.001], [2.001, 1.308, 2.001], [8.004, 10.119, 4.002], [6.003, 8.57, 4.002], [8.004, 4.406, 4.002], [6.003, 2.857, 4.002], [4.002, 10.119, 4.002], [2.001, 8.57, 4.002], [4.002, 4.406, 4.002], [2.001, 2.857, 4.002], [8.004, 0.0, 6.003], [6.003, 7.021, 6.003], [8.004, 5.714, 6.003], [6.003, 1.308, 6.003], [4.002, 0.0, 6.003], [2.001, 7.021, 6.003], [4.002, 5.714, 6.003], [2.001, 1.308, 6.003], [3.98, 4.413, 7.924], [0.025, 4.361, 7.975], [4.011, 10.088, 8.004], [7.986, 10.178, 8.048], [5.972, 2.903, 7.959], [1.972, 8.592, 8.037], [2.028, 2.817, 8.021], [6.024, 8.516, 8.086], [3.956, 11.474, 9.929], [3.846, 5.489, 10.03], [-0.001, 5.573, 10.022], [7.958, 11.678, 9.941], [1.958, 6.978, 10.012], [5.97, 6.851, 10.054], [5.89, 1.42, 9.989], [2.05, 1.465, 10.168], [2.846, 3.539, 11.764], [0.06, 4.127, 12.001], [6.982, 8.174, 12.015], [7.71, 10.597, 11.987], [3.773, 10.171, 12.043], [5.766, 2.875, 12.094], [2.606, 7.785, 12.355], [1.753, 10.87, 12.994], [5.054, 6.547, 13.406], [7.318, 5.37, 13.847], [4.798, 9.21, 13.959], [2.008, 1.575, 14.221], [5.953, 1.369, 14.271], [3.137, 5.183, 14.246], [0.623, 9.016, 14.439], [1.179, 3.748, 14.592], [4.089, 2.948, 14.51], [6.924, 10.657, 14.528], [3.848, 11.49, 14.626], [1.444, 6.826, 14.657], [6.627, 7.656, 14.774], [5.258, 5.262, 15.572], [7.979, 1.498, 15.65], [3.959, 7.171, 15.606], [6.623, 3.349, 15.639], [1.326, 10.991, 15.676], [2.666, 9.106, 15.697], [-0.002, 5.763, 16.316], [5.38, 9.603, 16.36], [2.694, 1.977, 16.432], [5.25, 0.962, 16.449], [2.563, 4.744, 16.442], [7.918, 8.58, 16.558], [5.945, 7.161, 17.238], [0.627, 3.367, 17.246], [7.3, 11.008, 17.262], [3.321, 11.009, 17.266], [4.635, 3.383, 17.235], [1.963, 7.167, 17.251], [1.287, 1.0, 18.07], [3.967, 8.613, 18.037], [6.625, 4.794, 18.04], [1.341, 9.594, 18.09], [3.977, 5.763, 18.041], [6.642, 1.956, 18.061], [6.633, 9.082, 18.895], [1.304, 5.266, 18.884], [3.967, 1.487, 18.879], [7.954, 7.172, 18.908], [2.624, 3.373, 18.901], [5.309, 10.985, 18.903], [7.985, 11.482, 19.77], [2.642, 7.653, 19.746], [5.303, 3.855, 19.727], [2.621, 10.512, 19.755], [5.285, 6.699, 19.739], [7.973, 2.898, 19.762], [4.62, 9.076, 20.542], [7.303, 5.272, 20.548], [1.974, 1.471, 20.579], [0.632, 9.085, 20.574], [3.291, 5.276, 20.568], [5.97, 1.478, 20.564], [6.606, 10.508, 21.349], [1.276, 6.699, 21.378], [3.962, 2.899, 21.365], [6.643, 7.66, 21.36], [1.303, 3.839, 21.4], [3.972, 11.47, 21.387], [3.971, 7.18, 22.217], [6.646, 3.382, 22.231], [1.335, 10.988, 22.246], [5.291, 5.284, 22.225], [7.97, 1.462, 22.254], [2.623, 9.08, 22.249], [5.313, 9.574, 23.021], [8.005, 5.75, 23.079], [2.618, 1.917, 23.117], [7.975, 8.579, 23.067], [2.597, 4.783, 23.084], [5.293, 1.0, 23.048]]}}], "notes_on_the_results": {"notes": ["in cell 1 the two interfaces together are rich in the semiconductor's anions, as the search could choose among a face's endings and add atoms; a real contact with fewer to draw on could have another barrier", "the search could add or remove atoms at the chemical potentials given, as if from a reservoir, and the interface energy includes what that gained; had the two crystals been their only source, with pure elements left over or the alloy's proportions shifted, the same cells would give 1.12 J/m², or less if those elements reacted in turn"]}, "run_times": ["structure search with the learned potential PET-MAD, 2 runs (135 to 197 atoms): 786 to 1,078 s each on 16 vCPUs (AMD EPYC).", "r²SCAN relaxation in our DFT code (197 atoms): 586 s on 16 vCPUs (AMD EPYC).", "r²SCAN single point in our DFT code (197 atoms): 1,067 s on 16 vCPUs (AMD EPYC)."]}